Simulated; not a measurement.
{"formula": "C29H29NO8S2", "space_group": "P1", "property": "band gap", "method": {"name": "HSE06, without phonons or spin–orbit coupling, but for the values that name the coupling", "program": "dft", "known_error": "In our tests on crystals of molecules or rare-gas atoms, HSE06's gap was 2 to 4.6 eV narrower than our G₀W₀'s and 3.8 narrower than one measured band gap, though 0.3 above one edge of absorption."}, "notes": ["Coordinates of k are in the reciprocal axes of the conventional cell."], "caution": "The crystal's structure or ground state is in some doubt; see the notes after the results.", "structure": {"cell": {"a": 7.772, "b": 8.438, "c": 11.067, "alpha": 83.74, "beta": 78.53, "gamma": 71.53}, "sites": [["C", "1a", 0, 0, 0], ["C", "1a", 0.0012, 0.0932, 0.444], ["C", "1a", 0.0232, 0.5591, 0.5764], ["C", "1a", 0.0301, 0.6069, 0.691], ["C", "1a", 0.0832, 0.9672, 0.2352], ["C", "1a", 0.1067, 0.0911, 0.0268], ["C", "1a", 0.1276, 0.9501, 0.3631], ["C", "1a", 0.1396, 0.4046, 0.5353], ["C", "1a", 0.149, 0.073, 0.1445], ["C", "1a", 0.152, 0.5036, 0.7651], ["C", "1a", 0.1626, 0.5575, 0.8872], ["C", "1a", 0.2592, 0.2979, 0.6084], ["C", "1a", 0.2649, 0.3484, 0.7223], ["C", "1a", 0.3933, 0.8069, 0.6258], ["C", "1a", 0.4127, 0.8807, 0.7382], ["C", "1a", 0.5371, 0.7191, 0.1491], ["C", "1a", 0.5407, 0.4257, 0.1283], ["C", "1a", 0.534, 0.5566, 0.5202], ["C", "1a", 0.5851, 0.5687, 0.0746], ["C", "1a", 0.5873, 0.2828, 0.0629], ["C", "1a", 0.675, 0.5671, 0.9518], ["C", "1a", 0.6787, 0.2842, 0.9409], ["C", "1a", 0.6797, 0.2624, 0.4389], ["C", "1a", 0.6894, 0.4002, 0.5135], ["C", "1a", 0.7228, 0.4255, 0.8845], ["C", "1a", 0.7996, 0.092, 0.4667], ["C", "1a", 0.8044, 0.3645, 0.3867], ["C", "1a", 0.9353, 0.8919, 0.0867], ["C", "1a", 0.9761, 0.8776, 0.2048], ["H", "1a", 0.0442, 0.0793, 0.5343], ["H", "1a", 0.072, 0.5117, 0.962], ["H", "1a", 0.1191, 0.6933, 0.8895], ["H", "1a", 0.1135, 0.833, 0.4099], ["H", "1a", 0.1558, 0.1735, 0.956], ["H", "1a", 0.235, 0.141, 0.1663], ["H", "1a", 0.2695, 0.9482, 0.3589], ["H", "1a", 0.3022, 0.5082, 0.9076], ["H", "1a", 0.2573, 0.7916, 0.6324], ["H", "1a", 0.304, 0.999, 0.7548], ["H", "1a", 0.3524, 0.1801, 0.5741], ["H", "1a", 0.3629, 0.2676, 0.7772], ["H", "1a", 0.3992, 0.7978, 0.8201], ["H", "1a", 0.4169, 0.7242, 0.2203], ["H", "1a", 0.4222, 0.8808, 0.5412], ["H", "1a", 0.5125, 0.8342, 0.0912], ["H", "1a", 0.4671, 0.4278, 0.2223], ["H", "1a", 0.5457, 0.9035, 0.7258], ["H", "1a", 0.5537, 0.1721, 0.1053], ["H", "1a", 0.5528, 0.2775, 0.4066], ["H", "1a", 0.6498, 0.7126, 0.1972], ["H", "1a", 0.7059, 0.6789, 0.9085], ["H", "1a", 0.7586, 0.3637, 0.5922], ["H", "1a", 0.7776, 0.4554, 0.3107], ["H", "1a", 0.7923, 0.4249, 0.7894], ["H", "1a", 0.8541, 0.8213, 0.0622], ["H", "1a", 0.9276, 0.7927, 0.2736], ["H", "1a", 0.9326, 0.6438, 0.5187], ["H", "1a", 0.942, 0.7288, 0.7219], ["O", "1a", 0.0999, 0.5009, 0.3088], ["O", "1a", 0.3235, 0.2226, 0.3514], ["O", "1a", 0.4317, 0.604, 0.4451], ["O", "1a", 0.5287, 0.6425, 0.6162], ["O", "1a", 0.6471, 0.992, 0.9175], ["O", "1a", 0.7528, 0.9674, 0.4937], ["O", "1a", 0.7697, 0.1372, 0.7294], ["O", "1a", 0.9633, 0.0187, 0.8788], ["N", "1a", 0.9914, 0.2594, 0.384], ["S", "1a", 0.1499, 0.3497, 0.3844], ["S", "1a", 0.7515, 0.1015, 0.8601]], "relaxed_in": "r²SCAN+rVV10", "starting_structure": "a measured one from the Crystallography Open Database"}, "values": {"band_gap_eV": 4.89, "gap_type": "direct", "valence_top_at": "zone-boundary point k = (0, 0.5, 0)", "conduction_bottom_at": "zone-boundary point k = (0, 0.5, 0)", "least_direct_gap_eV": 4.89, "band_gap_with_spin_orbit_eV": 4.89}, "ground_state": {"method": "r²SCAN+rVV10", "program": "dft", "energy_above_hull_meV_per_atom": 226, "band_gap_eV": 4.02, "magnetic_order": "none"}, "notes_on_the_results": {"notes": ["The valence bands are as high at the zone-boundary point k = (0.5, 0, 0), to within 0.01 eV.", "Spin–orbit coupling doesn't change the gap in r²SCAN on this structure, and so is taken not to change HSE06's.", "The remaining notes are on the crystal's structure and ground state.", "The crystal's relaxation moved far from the starting structure.", "Its volume ends 7% smaller than in the measured structure from which it began. The calculation leaves out thermal and zero-point expansion."]}, "run_times": {"this_property": ["HSE06 single point with band energies (69 atoms, 12 k-points, bands at 6 k-points): 90 s on 32 vCPUs (Intel Xeon).", "r²SCAN single point, 2 runs (69 atoms): 12 s (18 k-points) and 42 s (60 k-points) on 16 vCPUs (AMD EPYC).", "r²SCAN single point with band energies, 2 runs (69 atoms, 18 k-points): 37 s (bands at 32 k-points) and 55 s (bands at 95 k-points) on 16 vCPUs.", "r²SCAN+SOC single point with band energies (69 atoms, 18 k-points, with a search for the band edges over many further k-points): 2.4 min on 16 vCPUs (AMD EPYC).", "Together these used 2.1 vCPU-hours.", "Of these, the runs added for a study of the band edges with spin–orbit coupling (methods run: r²SCAN, r²SCAN+SOC) used 77 vCPU-minutes.", "A calculation may also rest on runs that weren't added for it."]}}